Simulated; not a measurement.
{"film": "fluorosilicate glass (SiOF) with 7% F", "guest": "Cu", "charge": "+1", "method": "Plane-wave PAW DFT in our DFT code, at Γ, in fixed periodic cells with one added atom of the guest. Many starts were proposed by a learned potential, and r²SCAN found every structure here, with a cutoff of 330 eV, coarse grids and a held total spin. Energies are single points at those structures, with a free spin and the program's search for lower electronic states, in r²SCAN, r²SCAN+rVV10 and PBEsol at 570 eV, and in HSE06 and DD-PBE0 at 510 eV. (The cutoffs are smooth, and the program's warnings quote their upper ends, 10% higher.) Another method may prefer another site, spin or path than r²SCAN's. DD-PBE0 is PBE0 with 1/ε∞ of exact exchange, here 0.48. A full shell with a wide gap was tested for a magnetic state only in r²SCAN. There is no spin–orbit coupling, and no thermal or zero-point term. A cell's highest filled and lowest empty Kohn–Sham levels are given where they lie at the guest, shifted for its images, which can put them outside the gap.", "cells": "The film is modelled by 5 periodic cells, with no surface, which were chosen from 12 for a low energy and a wide gap. Each was built from chosen groups, with no dangling bond, by Wooten, Winer and Weaire's bond switching on our own rough springs, at a chosen 2.1 g/cm³, so its chemistry is assumed, and a deposited film has more defects. The learned potential PET-MAD-S 1.6 then relaxed each, with or without a brief anneal, and kept whichever of 50 or more local disturbances lowered it, and r²SCAN+rVV10 relaxed it to zero stress. This record uses 3 of them.", "check_against_measurements": "This film and charge haven't been checked. In the method's main check, which it missed, singly charged ions' barriers in SiO₂ and As₂Se₃ were about a quarter too low. Six looser comparisons were from 56% too low to 31% too high, and four disputed or doubtful measurements were missed by factors of 2 to 9.", "known_errors": "Cells' barriers scatter by a median 21% of their mean. A missed chain leaves a barrier too high, and a missed site too low. Searched twice as hard from another seed, 11 barriers under 2.8 eV moved by a mean of 7% (37% at worst). Higher ones are usually too high: 11 moved by a mean of 12% (39% at worst), mostly downwards. The RPA, at r²SCAN's structures, differed from 113 full shells' barriers by a mean of 4%, and VASP's r²SCAN from 14 barriers by 1%. In cells four times as large, 9 barriers at charge +1 moved by a mean of 1.4%, and 3 other saddles weren't found again. Real films have rarer and deeper traps, and other defects, than a few small cells do.", "film_alone": {"atoms_in_a_cell": {"Si": 36, "F": 8, "O": 68}, "density_g_per_cm3": 2.2, "r²SCAN_permittivity_at_Γ_as_a_median_of_three_cells": {"static": 3.58, "optical": 2.07}, "gap_at_Γ_eV": {"r²SCAN": 6.57, "r²SCAN+rVV10": 6.45, "PBEsol": 5.86, "HSE06": 7.68, "DD-PBE0": 10.86}}, "definitions": "A cell's barrier is the highest top on the lowest chain of hops found that takes the guest from its lowest site to a site at least 10 Å away, and counts from the lowest site. The search, in r²SCAN, pulled the guest from the low sites in many directions, ran elastic bands between some of them, converged the saddles that mattered, and relaxed to both sides of each. The other methods were run only at the first site and r²SCAN's one or two highest tops, so they can miss their own highest. It's that atom's own barrier, with no field and no other defect. The charge is the whole cell's, and the barrier has no correction for its images. The film's strain energy is that of its atoms as they stand, with the guest taken away, over the untouched film. Its lasting change compares the last site with the first, each emptied and relaxed. Two of the film's atoms count as bonded up to 0.33 Å over their covalent radii's sum, unless both are Si, Ge, B or P and they share two or more N, O or C neighbours. A bond is listed as broken or made only if their distance also changes by over 0.5 Å, and a metal's contacts with metals, Si or Ge aren't listed.", "this_charge's_mean_energy_over_the_stablest_at_mid-gap_eV": {"r²SCAN": 0.0, "HSE06": 0.0}, "mean_barrier_eV": {"r²SCAN": 0.63, "r²SCAN+rVV10": 0.62, "PBEsol": 0.63, "HSE06": 0.62, "DD-PBE0": 0.53}, "methods_spread_percent_of_r²SCAN's": 16, "methods_agree_on_the_cells'_order": true, "rates": {"about": "log₁₀ of the rate a second of such a move, from each method's mean barrier, with an assumed prefactor of 10¹³ a second, no field, and the film and the charge unchanged. An error of 0.2 eV is 1.5 powers of ten at 400 °C.", "100 °C": {"r²SCAN": 4.5, "r²SCAN+rVV10": 4.6, "PBEsol": 4.5, "HSE06": 4.6, "DD-PBE0": 5.8, "r²SCAN's_slowest_and_fastest_cells": [2.9, 6.3]}, "400 °C": {"r²SCAN": 8.3, "r²SCAN+rVV10": 8.4, "PBEsol": 8.3, "HSE06": 8.4, "DD-PBE0": 9.0, "r²SCAN's_slowest_and_fastest_cells": [7.4, 9.3]}}, "by_cell": {"cell 1": {"search": "152 pulls and 22 bands met 46 sites and 16 converged saddles, in 4,594 force calls, until nothing was left to try.", "barrier_eV": {"r²SCAN": 0.75, "r²SCAN+rVV10": 0.74, "PBEsol": 0.71, "HSE06": 0.72, "DD-PBE0": 0.69, "RPA on r²SCAN's orbitals, at Γ only, with a screening cutoff of 400 eV": 0.74}, "r²SCAN": {"lowest_site": {"film's_bonds_changed": "none", "neighbours_Å": "O 1.87, O 1.88", "guest's_Bader_charge_e": 0.72, "cell's_moment_μB": 0, "highest_filled_level": {"over_the_film's_valence_edge_eV": 0.55, "share_on_the_guest": 0.88}, "lowest_empty_level": {"over_the_film's_valence_edge_eV": 5.0, "share_on_the_guest": 0.36}, "film's_strain_energy_eV": 0.57, "atoms_within_3.6_Å_of_the_guest_xyz": "O 1.19 -0.42 1.37; O -1.29 0.08 -1.36; Si -2.26 -1.27 -1.28; Si 1.64 -2.06 1.41; O -1.29 -2.52 -1.08; O 0.49 -2.93 0.74; Si 2.02 0.79 2.21; O 1.89 2.10 1.30; Si -1.28 1.32 -2.51; O -0.50 2.57 -1.88; F -3.17 -1.06 -0.01"}, "highest_top": {"distance_from_the_lowest_site_Å": 2.0, "film's_bonds_changed_since_then": "none", "neighbours_Å": "O 1.98, O 1.99", "guest's_Bader_charge_e": 0.75, "cell's_moment_μB": 0, "highest_filled_level": {"over_the_film's_valence_edge_eV": 0.91, "share_on_the_guest": 0.89}, "lowest_empty_level": {"over_the_film's_valence_edge_eV": 4.5, "share_on_the_guest": 0.48}, "film's_strain_energy_eV": 0.63, "atoms_within_3.6_Å_of_the_guest_xyz": "O -0.73 -0.66 1.72; O 1.01 1.67 -0.39; O 1.02 -2.34 0.92; O -0.07 1.96 1.91; Si -0.04 0.54 2.68; Si 1.45 1.37 -1.95; O 2.11 -0.10 -1.91; Si -0.32 -2.29 1.84; Si 0.58 2.85 0.71; O 0.09 1.32 -2.79; O -3.00 -0.20 -0.99; O 1.49 0.10 2.91; O -2.25 2.33 -1.37; O 3.32 -1.38 0.01"}, "hops": [{"top_eV": 0.75, "neighbours_at_the_top_Å": "O 1.98, O 1.99", "next_site_eV": 0.54, "neighbours_there_Å": "O 1.95, O 2.02, O 2.34", "guest_moves_Å": 2.6, "film's_largest_move_Å": 0.4, "lesser_sites_passed": 1}, {"top_eV": 0.62, "neighbours_at_the_top_Å": "O 1.96, O 2.03, O 2.44", "next_site_eV": 0.06, "neighbours_there_Å": "O 1.87, O 1.89", "guest_moves_Å": 4.2, "film's_largest_move_Å": 0.4, "lesser_sites_passed": 2}, {"top_eV": 0.46, "neighbours_at_the_top_Å": "O 2.15, F 2.23, O 2.40, O 2.44", "next_site_eV": 0.03, "neighbours_there_Å": "O 1.94, O 1.95, F 2.43", "guest_moves_Å": 2.8, "film's_largest_move_Å": 0.2}, {"top_eV": 0.69, "neighbours_at_the_top_Å": "F 2.02, O 2.04, O 2.28, F 2.44", "next_site_eV": 0.15, "neighbours_there_Å": "O 1.90, O 1.92, F 2.37", "guest_moves_Å": 3.3, "film's_largest_move_Å": 0.3}], "film's_bonds_changed_at_the_end": "none", "lasting_change_in_the_film_eV": 0.0}}, "cell 2": {"search": "276 pulls and 11 bands met 75 sites and 31 converged saddles, in 7,273 force calls, of which the last 3,732 gained little or nothing.", "barrier_eV": {"r²SCAN": 0.65, "r²SCAN+rVV10": 0.64, "PBEsol": 0.73, "HSE06": 0.64, "DD-PBE0": 0.47}, "r²SCAN": {"lowest_site": {"film's_bonds_changed": "none", "neighbours_Å": "O 1.92, O 1.92", "guest's_Bader_charge_e": 0.74, "cell's_moment_μB": 0, "highest_filled_level": {"over_the_film's_valence_edge_eV": 0.73, "share_on_the_guest": 0.89}, "lowest_empty_level": {"over_the_film's_valence_edge_eV": 4.87, "share_on_the_guest": 0.38}, "film's_strain_energy_eV": 0.58, "atoms_within_3.6_Å_of_the_guest_xyz": "O -0.18 0.09 -1.91; O -0.10 -0.06 1.92; O -2.27 -1.28 1.05; Si -1.78 -0.27 2.19; O -0.01 -2.52 -1.60; Si -0.08 -1.38 -2.73; Si -0.72 1.55 -2.56; O 0.15 2.69 -1.82; Si 1.08 0.08 3.12; O -2.51 1.15 2.19; O -2.37 2.67 0.14"}, "highest_top": {"distance_from_the_lowest_site_Å": 6.7, "film's_bonds_changed_since_then": "none", "neighbours_Å": "O 2.07, F 2.10, F 2.16, O 2.39", "guest's_Bader_charge_e": 0.81, "cell's_moment_μB": 0, "highest_filled_level": {"over_the_film's_valence_edge_eV": 1.52, "share_on_the_guest": 0.91}, "lowest_empty_level": {"over_the_film's_valence_edge_eV": 4.72, "share_on_the_guest": 0.39}, "film's_strain_energy_eV": 0.48, "atoms_within_3.6_Å_of_the_guest_xyz": "O 0.90 1.87 0.10; F -1.47 0.78 -1.28; F 1.12 -1.78 0.48; O 0.12 -0.49 2.34; Si 0.39 -2.03 1.90; O 2.73 0.15 -0.67; Si 2.48 1.45 0.24; O 0.26 -2.12 -2.42; Si 0.10 3.33 0.28; O -0.99 -2.79 1.57; Si -1.45 1.04 -2.88; Si -1.04 0.21 3.28; O -0.20 0.22 -3.44; O -1.24 3.03 1.11; O -2.41 -0.05 2.50; O 2.86 1.20 1.77"}, "hops": [{"top_eV": 0.53, "neighbours_at_the_top_Å": "O 2.06, O 2.22, O 2.39, O 2.54", "next_site_eV": 0.29, "neighbours_there_Å": "O 1.93, O 1.95, O 2.48", "guest_moves_Å": 3.1, "film's_largest_move_Å": 0.5, "lesser_sites_passed": 1}, {"top_eV": 0.43, "neighbours_at_the_top_Å": "O 2.03, O 2.22, O 2.31, O 2.54", "next_site_eV": 0.26, "neighbours_there_Å": "O 1.95, O 1.95", "guest_moves_Å": 2.3, "film's_largest_move_Å": 0.5, "lesser_sites_passed": 2}, {"top_eV": 0.49, "neighbours_at_the_top_Å": "O 1.92, F 2.04, O 2.42", "next_site_eV": 0.04, "neighbours_there_Å": "O 1.92, O 1.94, F 2.35", "guest_moves_Å": 2.3, "film's_largest_move_Å": 0.5}, {"top_eV": 0.65, "neighbours_at_the_top_Å": "O 2.07, F 2.10, F 2.16, O 2.39", "next_site_eV": 0.17, "neighbours_there_Å": "O 1.90, O 1.91, F 2.22", "guest_moves_Å": 5.4, "film's_largest_move_Å": 0.3, "lesser_sites_passed": 2}, {"top_eV": 0.41, "neighbours_at_the_top_Å": "O 1.94, F 2.09, O 2.20, O 2.25", "next_site_eV": 0.27, "neighbours_there_Å": "O 1.92, O 1.92, F 2.37", "guest_moves_Å": 1.7, "film's_largest_move_Å": 0.7}, {"top_eV": 0.63, "neighbours_at_the_top_Å": "O 1.97, F 2.04", "next_site_eV": 0.22, "neighbours_there_Å": "O 1.90, O 1.90", "guest_moves_Å": 4.4, "film's_largest_move_Å": 0.5, "lesser_sites_passed": 2}], "film's_bonds_changed_at_the_end": "none", "lasting_change_in_the_film_eV": 0.0}}, "cell 3": {"search": "202 pulls and 12 bands met 58 sites and 20 converged saddles, in 5,426 force calls, of which the last 3,754 gained little or nothing.", "barrier_eV": {"r²SCAN": 0.49, "r²SCAN+rVV10": 0.48, "PBEsol": 0.45, "HSE06": 0.49, "DD-PBE0": 0.45}, "r²SCAN": {"lowest_site": {"film's_bonds_changed": "none", "neighbours_Å": "O 1.88, O 1.90, O 2.51", "guest's_Bader_charge_e": 0.73, "cell's_moment_μB": 0, "highest_filled_level": {"over_the_film's_valence_edge_eV": 0.97, "share_on_the_guest": 0.86}, "film's_strain_energy_eV": 0.56, "atoms_within_3.6_Å_of_the_guest_xyz": "O -0.37 1.50 1.06; O -0.06 -1.39 -1.30; O 2.33 -0.86 0.36; O 0.48 -2.57 0.97; Si -0.19 2.80 0.00; Si -0.16 -2.85 -0.49; O -1.52 0.46 -2.46; Si -0.89 -0.97 -2.71; Si -0.72 1.31 2.69; O 1.33 2.81 -0.51; Si 2.00 -2.10 1.34; O -1.20 2.71 -1.24; O 2.79 0.91 -1.51; O -1.84 0.14 2.82; Si 3.35 -0.43 -0.85; O 0.64 0.91 3.42"}, "highest_top": {"distance_from_the_lowest_site_Å": 5.3, "film's_bonds_changed_since_then": "none", "neighbours_Å": "O 1.93, O 2.02, O 2.27", "guest's_Bader_charge_e": 0.73, "cell's_moment_μB": 0, "highest_filled_level": {"over_the_film's_valence_edge_eV": 1.25, "share_on_the_guest": 0.86}, "film's_strain_energy_eV": 0.6, "atoms_within_3.6_Å_of_the_guest_xyz": "O 0.76 1.05 -1.43; O -0.91 -1.75 0.46; O -0.13 -0.11 2.27; Si 2.21 0.24 -1.46; O 2.65 0.14 0.10; O -2.08 -0.73 -1.49; Si -0.44 -1.69 2.03; Si -2.44 -1.58 -0.17; Si -0.26 2.31 -1.84; O 1.97 -1.25 -1.96; O -0.76 2.99 -0.47; O -0.82 2.44 2.08; Si -0.98 1.12 2.99; O -2.86 1.75 0.62; O -1.52 1.63 -2.58; F 0.88 -2.50 2.20; Si -1.74 2.91 0.81; O -3.35 -0.78 0.88"}, "hops": [{"top_eV": 0.46, "neighbours_at_the_top_Å": "O 1.91, O 1.95, O 2.54, O 2.54", "next_site_eV": 0.09, "neighbours_there_Å": "O 1.92, O 1.96", "guest_moves_Å": 3.5, "film's_largest_move_Å": 0.3}, {"top_eV": 0.15, "neighbours_at_the_top_Å": "O 1.95, O 2.10, O 2.16", "next_site_eV": 0.06, "neighbours_there_Å": "O 1.88, O 1.91, O 2.52", "guest_moves_Å": 1.1, "film's_largest_move_Å": 0.4}, {"top_eV": 0.49, "neighbours_at_the_top_Å": "O 1.93, O 2.02, O 2.27", "next_site_eV": 0.22, "neighbours_there_Å": "O 2.01, O 2.02, O 2.32, O 2.50, O 2.56", "guest_moves_Å": 4.9, "film's_largest_move_Å": 0.4, "lesser_sites_passed": 5}, {"top_eV": 0.46, "neighbours_at_the_top_Å": "O 2.00, O 2.00, O 2.40", "next_site_eV": 0.39, "neighbours_there_Å": "O 2.02, O 2.02, O 2.06", "guest_moves_Å": 2.7, "film's_largest_move_Å": 0.4, "lesser_sites_passed": 1}], "film's_bonds_changed_at_the_end": "none", "lasting_change_in_the_film_eV": 0.0}}}, "run_times": ["further relaxations at one charge, in r²SCAN at the searches' cutoff, in our DFT code, 3 runs (113 atoms): 60 to 67 s each on one H200.", "a stretch of the search for hops, in r²SCAN at the searches' cutoff, in our DFT code, 3 runs (113 atoms): 656 to 922 s each on one H200.", "single points in r²SCAN, with the search for lower states, in our DFT code, 9 runs (112 to 113 atoms): 115 to 491 s each on 8 vCPUs (AMD EPYC, Intel Xeon).", "single points in r²SCAN, then r²SCAN+rVV10, then PBEsol, with the search for lower states, in our DFT code, 9 runs (113 atoms): 115 to 148 s each on 8 vCPUs (AMD EPYC).", "single points in HSE06, then DD-PBE0, with the search for lower states, in our DFT code, 9 runs (113 atoms): 16 to 27 s each on one H200.", "relaxations of the film with the guest taken out, in r²SCAN at the searches' cutoff, in our DFT code, 3 runs (112 atoms): 134 to 162 s each on 4 vCPUs (AMD EPYC).", "single point with r²SCAN, then the RPA, in our DFT code, 3 runs (113 atoms): 51 to 53 s each on one H200."]}